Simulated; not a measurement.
{"material": "amorphous Fe₆₀P₂₄B₁₀Ta₆", "nominal_atomic_percent": {"B": 10.0, "Fe": 60.0, "P": 24.0, "Ta": 6.0}, "how_its_cells_were_made": "The learned potential PET-OMat-S 1.0 cooled 4 melts of about 100 atoms (starting temperature 2300 to 2400 K) at 64 to 67 K/ps, with its pressure corrected to DFT's, to 45% of their starting temperature, and then to 300 K in a few ps. VASP, in r²SCAN at one k-point, with collinear spin from a ferromagnetic start, then relaxed each glass's atoms and volume at 0 K. So fast a quench leaves more disorder than a real glass has, and the composition may really crystallise or unmix.", "cell": "Number 3 of 4. One cell's values scatter about the glass's.", "atoms_in_the_cell": {"B": 10, "Fe": 60, "P": 24, "Ta": 6}, "structure": {"method": "A learned potential's quench, relaxed in r²SCAN by VASP.", "cubic_cell_side_angstrom": 10.518, "positions_angstrom": {"B": [[2.87, 1.4, 9.4], [5.97, 3.46, 3.26], [0.59, 4.92, 8.38], [0.13, 5.52, 6.93], [1.74, 8.34, 8.92], [10.11, 6.36, 3.95], [3.57, 0.23, 8.11], [7.98, 7.54, 1.74], [10.36, 10.06, 1.07], [5.01, 1.47, 0.67]], "Fe": [[3.89, 5.77, 5.91], [0.62, 1.77, 6.35], [9.05, 10.09, 3.78], [10.18, 8.13, 2.09], [3.66, 7.39, 9.63], [6.67, 5.37, 3.09], [8.75, 1.14, 5.94], [8.4, 9.47, 1.08], [5.54, 9.5, 8.7], [9.37, 10.22, 7.73], [9.56, 0.87, 9.97], [8.63, 6.95, 10.3], [9.24, 6.58, 5.96], [5.85, 4.54, 5.28], [10.44, 6.97, 8.48], [1.77, 4.12, 6.92], [5.08, 2.27, 4.71], [4.94, 1.34, 9.17], [3.79, 3.51, 9.18], [6.63, 7.09, 5.34], [8.96, 5.14, 8.15], [2.92, 2.02, 7.37], [3.25, 2.38, 0.77], [3.33, 8.77, 7.48], [5.61, 3.7, 1.05], [7.3, 1.73, 0.23], [1.4, 0.0, 8.6], [1.35, 0.84, 0.43], [0.72, 8.73, 6.97], [7.57, 3.4, 7.24], [10.32, 4.88, 10.21], [9.76, 3.84, 5.88], [1.65, 8.82, 0.6], [10.21, 9.02, 9.71], [2.81, 6.75, 3.78], [9.61, 1.3, 2.01], [2.87, 9.4, 4.69], [2.21, 6.39, 1.4], [5.18, 2.91, 7.15], [5.95, 10.25, 0.49], [1.14, 3.73, 1.47], [7.9, 4.27, 10.27], [1.3, 3.22, 4.38], [4.76, 0.23, 6.39], [5.46, 7.01, 7.85], [8.47, 7.68, 3.74], [7.06, 9.7, 5.29], [0.47, 8.29, 4.5], [1.06, 5.85, 5.27], [7.65, 3.08, 4.62], [4.73, 6.4, 1.59], [2.14, 5.27, 9.66], [0.88, 10.33, 2.86], [6.46, 7.85, 10.47], [3.4, 9.8, 9.91], [5.7, 1.6, 2.51], [2.05, 6.56, 7.68], [7.27, 1.13, 8.28], [7.83, 3.11, 2.2], [2.8, 1.34, 4.6]], "P": [[3.4, 3.49, 5.52], [4.9, 0.03, 4.11], [6.84, 5.81, 0.92], [9.41, 2.1, 7.89], [8.4, 5.26, 4.38], [2.1, 8.46, 2.74], [2.22, 0.07, 6.44], [3.99, 5.49, 8.19], [4.51, 8.51, 0.94], [9.76, 2.03, 4.18], [5.53, 8.67, 6.57], [1.89, 1.88, 2.54], [6.26, 3.2, 9.18], [9.16, 8.92, 5.81], [6.62, 1.49, 6.04], [9.59, 2.95, 0.52], [7.79, 9.75, 9.5], [2.4, 7.52, 5.75], [7.52, 0.49, 2.34], [7.0, 5.64, 7.11], [3.57, 4.64, 0.7], [0.39, 6.95, 0.18], [1.17, 5.21, 3.21], [4.97, 6.57, 3.88]], "Ta": [[0.96, 2.76, 9.16], [7.87, 7.92, 7.83], [6.18, 8.7, 2.84], [9.27, 5.51, 1.97], [3.76, 4.27, 3.17], [3.52, 10.51, 2.04]]}}, "density": {"method": "The volume that VASP's r²SCAN gave after the learned potential's quench.", "known_error": "Against 31 measured amorphous metals it was 3% high on average, and its root-mean-square error in a change was 9%.", "g_per_cm3": 7.55}}